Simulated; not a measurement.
{"formula": "FeGa2S4", "space_group": "I-4", "property": "infrared spectrum", "method": {"name": "r²SCAN, from the harmonic vibrations at Γ and the Born charges, with those charges from Berry phases, and with the electronic permittivity in HSE06", "program": "dft", "known_error": "In our tests of r²SCAN on 200 measured infrared and Raman lines of 41 crystals, half of the frequencies were within 1.6% and nine in ten within 7%, soft ones worst, but no intensity was compared with a measurement; none of those tests was on a magnet."}, "notes": ["In our tests HSE06's electronic permittivity was 5% below the measured one in MnO, and 7 to 25% below PBEsol+U's in four oxides.", "By symmetry, the optical modes are 3A, seen in Raman spectra alone; and 5B + 5E, seen in both Raman and infrared spectra.", "Only a few kinds of bond are examined in naming a mode's motion, so it may also stretch others.", "The magnetic order has less symmetry than the atoms, and the modes are averaged over its domains, so any splitting that it causes is left out.", "The lines are at their harmonic, transverse frequencies, and a negative one is imaginary. Stability away from Γ wasn't calculated. Intensities are areas, averaged over directions and for a mole of the formula as it's written. A relative one has the largest as 100, and is null where symmetry forbids the line. Brackets give the direction of the field that is absorbed. Only the main shares of the kinetic energy are given.", "The remaining notes are on the crystal's structure and ground state.", "r²SCAN can choose the wrong magnetic order, or give one to a crystal that really has none."], "caution": "Some of these results are doubtful; see the notes after them.", "values": {"infrared_active_lines": 10, "strongest_line_cm-1": null, "as_calculated_for_the_unstable_structure": {"strongest_line_cm-1": 328, "its_intensity_km_per_mol": 1205, "total_intensity_km_per_mol": 2170, "highest_polar_longitudinal_frequency_cm-1": 398, "lines": [{"frequency_cm-1": -65, "symmetry": "B (∥ c)", "relative_intensity": 0, "raman_active": true, "kinetic_energy": "S 76%, Ga 22%"}, {"frequency_cm-1": 117, "symmetry": "E (⊥ c)", "relative_intensity": 0, "raman_active": true, "kinetic_energy": "S 38%, Ga 35%, Fe 27%"}, {"frequency_cm-1": 120, "symmetry": "B (∥ c)", "relative_intensity": 1, "raman_active": true, "kinetic_energy": "Ga 42%, Fe 42%, S 16%"}, {"frequency_cm-1": 136, "symmetry": "E (⊥ c)", "relative_intensity": 0, "raman_active": true, "kinetic_energy": "Ga 52%, S 33%, Fe 15%"}, {"frequency_cm-1": 221, "symmetry": "A", "relative_intensity": null, "raman_active": true, "kinetic_energy": "S 100%"}, {"frequency_cm-1": 234, "symmetry": "B (∥ c)", "relative_intensity": 5, "raman_active": true, "kinetic_energy": "Ga 51%, Fe 34%"}, {"frequency_cm-1": 269, "symmetry": "E (⊥ c)", "relative_intensity": 4, "raman_active": true, "kinetic_energy": "S 45%, Fe 35%, Ga 21%", "motion": "stretches Fe–S"}, {"frequency_cm-1": 305, "symmetry": "A", "relative_intensity": null, "raman_active": true, "kinetic_energy": "S 100%"}, {"frequency_cm-1": 328, "symmetry": "E (⊥ c)", "relative_intensity": 100, "raman_active": true, "kinetic_energy": "S 64%, Ga 31%", "motion": "stretches Ga–S"}, {"frequency_cm-1": 333, "symmetry": "B (∥ c)", "relative_intensity": 63, "raman_active": true, "kinetic_energy": "S 70%, Ga 26%", "motion": "stretches Ga–S"}, {"frequency_cm-1": 343, "symmetry": "B (∥ c)", "relative_intensity": 0, "raman_active": true, "kinetic_energy": "S 83%, Ga 15%", "motion": "stretches Ga–S"}, {"frequency_cm-1": 352, "symmetry": "A", "relative_intensity": null, "raman_active": true, "kinetic_energy": "S 100%", "motion": "stretches Ga–S"}, {"frequency_cm-1": 355, "symmetry": "E (⊥ c)", "relative_intensity": 4, "raman_active": true, "kinetic_energy": "S 81%, Ga 18%", "motion": "stretches Ga–S"}]}}, "structure": {"cell": {"a": 5.389, "c": 10.209}, "sites": [["Fe", "2a", 0, 0, 0], ["Ga", "2b", 0, 0, 0.5], ["Ga", "2c", 0, 0.5, 0.25], ["S", "8g", 0.252, 0.2553, 0.8716]], "relaxed_in": "r²SCAN", "starting_structure": "a calculated one from the Alexandria database"}, "ground_state": {"method": "r²SCAN", "program": "dft", "energy_above_hull_meV_per_atom": 9, "magnetic_order": "antiferromagnetic"}, "notes_on_the_results": {"notes": ["No line or strength counts as a value, since the structure is unstable.", "The Born charges, as means over directions and each element's atoms, are 1.39 for Fe, 2.59 for Ga and −1.64 for S. A line's dipole needn't follow from the mean Born charges, since their principal values run from 0.65 to 1.76 for Fe, from 1.97 to 3.21 for Ga and from −2.83 to −0.35 for S.", "An imaginary frequency means that in r²SCAN the crystal would distort along that vibration. Moving the atoms along the vibration at 65i cm⁻¹ would lower the space group to C2.", "The remaining notes are on the crystal's structure and ground state.", "The crystal lies 9 meV per atom above another structure of this formula, one from our own calculations in space group P-42m.", "Without a U, the gap in r²SCAN of a compound with moments on an open d shell can be several times too narrow."]}, "run_times": {"this_property": ["r²SCAN finite-difference Γ-point phonons with their ground state (14 atoms, 128 k-points, spin-polarised): 23 min on 16 vCPUs (Intel Xeon).", "r²SCAN single point with Berry-phase polarisation, 22 runs (14 atoms, 180 k-points, spin-polarised): 16 s to 4.4 min each on 16 vCPUs, summing to 47 min.", "HSE06 single point (14 atoms, 30 k-points, spin-polarised): 25 s on 16 vCPUs (AMD EPYC).", "HSE06 DFPT permittivity and Born charges with their ground state (14 atoms, 30 k-points, further k-points of its own for the field's response, spin-polarised): 9.6 min on 32 vCPUs (Intel Xeon).", "Together these used 24 vCPU-hours."]}}